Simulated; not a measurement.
{"formula": "BiF3", "space_group": "P-3c1", "property": "spin–orbit splittings at the band edges", "method": {"name": "r²SCAN with spin–orbit coupling", "program": "dft", "known_error": "In our tests on 11 semiconductors with no atom heavier than tellurium, r²SCAN's split-off energies were typically 5% under the measured ones (in Carrier and Wei, arXiv:cond-mat/0403409), while its gaps are usually too narrow, and its spin splittings have had only one test against measurement (Sakano et al., arXiv:1205.3005)."}, "notes": ["The bands, and so the gap, were made self-consistent with spin–orbit coupling, with no atom moved.", "The crystal has an inversion, which with time reversal keeps every level twofold, so no band's spins are split.", "Coordinates of k are in the reciprocal axes of the conventional cell.", "The remaining notes are on the crystal's structure and ground state.", "Without spin–orbit coupling, the gap in r²SCAN of a compound of Pb, Bi or Po can be far wider than the real one, as it is in PbTe and Bi₂Te₃.", "With spin–orbit coupling a gap in r²SCAN is usually too narrow, so it needn't be nearer the real one than the gap without."], "caution": "The crystal's structure or ground state is in some doubt; see the notes after the results.", "structure": {"cell": {"a": 7.042, "c": 7.173}, "sites": [["Bi", "6f", 0.3456, 0, 0.25], ["F", "2a", 0, 0, 0.25], ["F", "4d", "1/3", "2/3", 0.1811], ["F", "12g", 0.0644, 0.3749, 0.9203]], "relaxed_in": "r²SCAN", "starting_structure": "a calculated one from the Materials Cloud three-dimensional crystals database, as copied in the data set Massive Atomic Diversity"}, "values": {"r²SCAN_gap_without_the_coupling_eV": 5.93, "r²SCAN_gap_with_the_coupling_eV": 4.8, "valence_top_at": "near k = (0.47, 0.01, 0.44)", "conduction_bottom_at": "Γ", "valence_spin_splitting_meV": 0, "valence_spin_splitting_coefficient_α_eV_Å": 0, "conduction_spin_splitting_meV": 0, "conduction_spin_splitting_coefficient_α_eV_Å": 0}, "ground_state": {"method": "r²SCAN", "program": "dft", "energy_above_hull_meV_per_atom": 11, "magnetic_order": "none"}, "notes_on_the_results": {"notes": ["Without the coupling, neither edge is a threefold level that lies clear of the other bands, so no split-off energy is given.", "The remaining notes are on the crystal's structure and ground state.", "The crystal lies 11 meV per atom above another structure of this formula, in space group Pnma."]}, "run_times": {"this_property": ["r²SCAN+SOC single point with band energies (24 atoms, 48 k-points, with a search for the band edges over many further k-points): 18 s on 16 vCPUs (AMD EPYC)."]}}